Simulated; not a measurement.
{"formula": "C40H24CuN6O6", "space_group": "P-1", "property": "electric field gradients and quadrupole couplings", "method": {"name": "r²SCAN+rVV10", "program": "dft", "known_error": "In our tests on 74 crystals, none a known magnet or with a U, 83 quadrupole couplings lay typically 10% from the measured ones, but small ones can be far off, and in four salts with nearly degenerate d orbitals Fe's Mössbauer splittings were mostly 1.6 to 3 times too large."}, "notes": ["The gradients are for atoms at rest. Vzz is the tensor's principal value of largest size. A coupling is the size of eQVzz/h, for the isotope's tabulated quadrupole moment Q (Stone, IAEA, INDC(NDS)-0833, 2021). A site's number counts its element's sites in the structure's order.", "The gradients are those of the magnetic state, whose order, uneven filling of the orbitals or slight distortion can give a site a gradient or an asymmetry that the structure's symmetry forbids. Where it makes a site's atoms differ, the largest is given. An NQR line leaves out the hyperfine field of that order, which would split it.", "Our tests had no ²H, and no ¹⁴N in a molecule. Where water or a CH₃, NH₃ or NH₄ group turns, a measured coupling is an average, and can be far smaller.", "The remaining notes are on the crystal's structure and ground state.", "Without a U, the gap in r²SCAN+rVV10 of a compound with moments on an open d shell can be several times too narrow.", "r²SCAN+rVV10 can choose the wrong magnetic order, or give one to a crystal that really has none."], "caution": "Some of these results are doubtful; see the notes after them.", "structure": {"cell": {"a": 8.708, "b": 9.755, "c": 11.667, "alpha": 108.64, "beta": 96.82, "gamma": 115.21}, "sites": [["N", "2i", 0.011, 0.9496, 0.8214], ["N", "2i", 0.1896, 0.2409, 0.0557], ["N", "2i", 0.3795, 0.9402, 0.0939], ["H", "2i", -0.0007, 0.2945, -0.0066], ["H", "2i", 0.01, 0.8486, 0.4736], ["H", "2i", 0.0562, 0.6047, 0.6519], ["H", "2i", 0.1067, 0.8145, 0.2505], ["H", "2i", 0.219, 0.5926, 0.049], ["H", "2i", 0.2516, 0.109, 0.2383], ["H", "2i", 0.2596, 0.4902, 0.4469], ["H", "2i", 0.2745, 0.0039, 0.8641], ["H", "2i", 0.2831, 0.9408, 0.643], ["H", "2i", 0.3971, 0.2086, 0.1235], ["H", "2i", 0.4197, 0.9079, 0.3463], ["H", "2i", 0.4639, 0.2993, 0.846], ["Cu", "1a", 0, 0, 0], ["C", "2i", 0.0037, 0.5991, 0.2934], ["C", "2i", 0.0104, 0.8765, 0.5711], ["C", "2i", 0.0489, 0.5068, 0.348], ["C", "2i", 0.1401, 0.3467, 0.0362], ["C", "2i", 0.1361, 0.1019, 0.2677], ["C", "2i", 0.1406, 0.7435, 0.2932], ["C", "2i", 0.1439, 0.1411, 0.3954], ["C", "2i", 0.1585, 0.964, 0.7892], ["C", "2i", 0.1618, 0.9287, 0.6647], ["C", "2i", 0.1759, 0.4483, 0.7552], ["C", "2i", 0.2249, 0.5596, 0.4029], ["C", "2i", 0.2617, 0.5118, 0.0697], ["C", "2i", 0.3087, 0.196, 0.4806], ["C", "2i", 0.3167, 0.7963, 0.3478], ["C", "2i", 0.3298, 0.4865, 0.7956], ["C", "2i", 0.3605, 0.2968, 0.1107], ["C", "2i", 0.3615, 0.7055, 0.404], ["C", "2i", 0.4391, 0.5719, 0.1276], ["C", "2i", 0.4597, 0.2403, 0.5362], ["C", "2i", 0.4912, 0.463, 0.1498], ["O", "2i", 0.2341, 0.9226, 0.0372], ["O", "2i", 0.4341, 0.8458, 0.0398], ["O", "2i", 0.4647, 0.0517, 0.2036]], "relaxed_in": "r²SCAN+rVV10", "starting_structure": "a measured one from the Crystallography Open Database"}, "values": {"sites": {"N1": {"Vzz_1e21_V_per_m2": -5.72, "asymmetry": 0.2, "isotope": "14N", "quadrupole_coupling_size_MHz": 2.82, "highest_NQR_line_MHz": 2.26}, "N2": {"Vzz_1e21_V_per_m2": -5.61, "asymmetry": 0.14, "isotope": "14N", "quadrupole_coupling_size_MHz": 2.77, "highest_NQR_line_MHz": 2.17}, "N3": {"Vzz_1e21_V_per_m2": 0.44, "asymmetry": 0.11, "isotope": "14N", "quadrupole_coupling_size_MHz": 0.218, "highest_NQR_line_MHz": 0.169}, "H1": {"Vzz_1e21_V_per_m2": 2.73, "asymmetry": 0.08, "isotope": "2H", "quadrupole_coupling_size_MHz": 0.189, "highest_NQR_line_MHz": 0.146}, "H2": {"Vzz_1e21_V_per_m2": 2.86, "asymmetry": 0.04, "isotope": "2H", "quadrupole_coupling_size_MHz": 0.198, "highest_NQR_line_MHz": 0.15}, "H3": {"Vzz_1e21_V_per_m2": 2.86, "asymmetry": 0.06, "isotope": "2H", "quadrupole_coupling_size_MHz": 0.198, "highest_NQR_line_MHz": 0.151}, "H4": {"Vzz_1e21_V_per_m2": 2.88, "asymmetry": 0.06, "isotope": "2H", "quadrupole_coupling_size_MHz": 0.199, "highest_NQR_line_MHz": 0.152}, "H5": {"Vzz_1e21_V_per_m2": 2.89, "asymmetry": 0.05, "isotope": "2H", "quadrupole_coupling_size_MHz": 0.2, "highest_NQR_line_MHz": 0.153}, "H6": {"Vzz_1e21_V_per_m2": 2.61, "asymmetry": 0.08, "isotope": "2H", "quadrupole_coupling_size_MHz": 0.18, "highest_NQR_line_MHz": 0.139}, "H7": {"Vzz_1e21_V_per_m2": 2.86, "asymmetry": 0.06, "isotope": "2H", "quadrupole_coupling_size_MHz": 0.198, "highest_NQR_line_MHz": 0.152}, "H8": {"Vzz_1e21_V_per_m2": 2.64, "asymmetry": 0.07, "isotope": "2H", "quadrupole_coupling_size_MHz": 0.183, "highest_NQR_line_MHz": 0.14}, "H9": {"Vzz_1e21_V_per_m2": 2.88, "asymmetry": 0.04, "isotope": "2H", "quadrupole_coupling_size_MHz": 0.199, "highest_NQR_line_MHz": 0.151}, "H10": {"Vzz_1e21_V_per_m2": 2.72, "asymmetry": 0.07, "isotope": "2H", "quadrupole_coupling_size_MHz": 0.188, "highest_NQR_line_MHz": 0.144}, "H11": {"Vzz_1e21_V_per_m2": 2.83, "asymmetry": 0.06, "isotope": "2H", "quadrupole_coupling_size_MHz": 0.196, "highest_NQR_line_MHz": 0.15}, "H12": {"Vzz_1e21_V_per_m2": 2.83, "asymmetry": 0.03, "isotope": "2H", "quadrupole_coupling_size_MHz": 0.196, "highest_NQR_line_MHz": 0.148}, "Cu": {"Vzz_1e21_V_per_m2": -7.63, "asymmetry": 0.1, "Vzz_axis": "at 89° to its shortest bond (to N)", "isotope": "63Cu", "quadrupole_coupling_size_MHz": 40.6, "highest_NQR_line_MHz": 20.3}, "C1": {"Vzz_1e21_V_per_m2": 2.13, "asymmetry": 0.82}, "C2": {"Vzz_1e21_V_per_m2": 3.75, "asymmetry": 0.16}, "C3": {"Vzz_1e21_V_per_m2": 2.97, "asymmetry": 0.21}, "C4": {"Vzz_1e21_V_per_m2": -3.05, "asymmetry": 0.97}, "C5": {"Vzz_1e21_V_per_m2": 3.14, "asymmetry": 0.9}, "C6": {"Vzz_1e21_V_per_m2": 2.74, "asymmetry": 0.24}, "C7": {"Vzz_1e21_V_per_m2": 2.03, "asymmetry": 0.88}, "C8": {"Vzz_1e21_V_per_m2": -3.43, "asymmetry": 0.99}, "C9": {"Vzz_1e21_V_per_m2": 3.19, "asymmetry": 0.05}, "C10": {"Vzz_1e21_V_per_m2": -2.2, "asymmetry": 0.1}, "C11": {"Vzz_1e21_V_per_m2": 2.91, "asymmetry": 0.23}, "C12": {"Vzz_1e21_V_per_m2": 3.18, "asymmetry": 0.03}, "C13": {"Vzz_1e21_V_per_m2": -1.92, "asymmetry": 0.1}, "C14": {"Vzz_1e21_V_per_m2": 3.03, "asymmetry": 0.2}, "C15": {"Vzz_1e21_V_per_m2": -2.07, "asymmetry": 0.16}, "C16": {"Vzz_1e21_V_per_m2": 3.08, "asymmetry": 0.94}, "C17": {"Vzz_1e21_V_per_m2": 1.99, "asymmetry": 0.95}, "C18": {"Vzz_1e21_V_per_m2": 3.76, "asymmetry": 0.16}, "C19": {"Vzz_1e21_V_per_m2": -2.44, "asymmetry": 0.06}, "C20": {"Vzz_1e21_V_per_m2": 2.01, "asymmetry": 0.84}, "O1": {"Vzz_1e21_V_per_m2": 22.4, "asymmetry": 0.75, "isotope": "17O", "quadrupole_coupling_size_MHz": 13.9, "highest_NQR_line_MHz": 3.83}, "O2": {"Vzz_1e21_V_per_m2": 21.1, "asymmetry": 0.96, "isotope": "17O", "quadrupole_coupling_size_MHz": 13.1, "highest_NQR_line_MHz": 3.48}, "O3": {"Vzz_1e21_V_per_m2": 21.4, "asymmetry": 0.89, "isotope": "17O", "quadrupole_coupling_size_MHz": 13.2, "highest_NQR_line_MHz": 3.57}}}, "ground_state": {"method": "r²SCAN+rVV10", "program": "dft", "energy_above_hull_meV_per_atom": 427, "magnetic_order": "ferromagnetic", "kind_of_order_is_decided_in_this_method": false}, "notes_on_the_results": {"notes": ["By Löwdin's projections, Cu's d orbitals hold 9.35 electrons, and dxy + dx²−y² − (dxz + dyz)/2 − dz² is −0.56, with z along the axis of Vzz. These counts move charge from anions to cations, so they compare only between sites with like neighbours, and to about 0.03 electron. A positive imbalance makes Vzz more positive, but uneven p orbitals, which aren't counted, often outweigh it.", "Where the asymmetry is near 1, Vzz's sign and axis say little.", "The remaining notes are on the crystal's structure and ground state.", "The magnetic order is undecided, since the lowest states are too close to rank with confidence. The spins lie 8.7 Å or more apart and hardly couple, so they would be paramagnetic at all but the lowest temperatures."]}, "run_times": {"this_property": ["r²SCAN+rVV10 single point with electric field gradients (77 atoms, 60 k-points, spin-polarised): 2.3 min on 16 vCPUs (AMD EPYC).", "r²SCAN+rVV10 single point (77 atoms, 60 k-points, spin-polarised): 3.3 min on 16 vCPUs (AMD EPYC).", "Together these used 89 vCPU-minutes."]}}